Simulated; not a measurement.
{"material": "amorphous SiO₂/largely crystalline HfO₂ with an oxide layer of 50% Ga and 50% Sn, at 3.6×10¹⁴ cations/cm²", "family": "thinner and thicker dipole layers between amorphous silica and largely crystalline hafnia", "design": {"dopant": "Sn", "codopant": "Ga", "share": 50, "cations": 4}, "added_cations_1e14_per_cm2": {"Ga": 1.81, "Sn": 1.81}, "method": "Learned potentials made this structure. NEP89 quenched the two films, and PET-MAD relaxed them, and then, with every mass set to 25 u, melted the middle of the stack at 5000 K, held it at 3200 K for 4.5 ps, cooled it to 1400 K in 9 ps and then to 100 K, and relaxed it. r²SCAN at 500 eV (PAW, Γ point, dipole correction) then relaxed it for up to 12 steps, towards 0.12 eV/Å. Atoms tagged 0 stayed where the potentials put them, and those tagged 2 moved as one body. The undoped stacks' and crystalline oxides' values were calculated beforehand in the DFT code, with the same PAW files. A threshold shift is the vacuum step of a blank, which is the same stack with a layer of HfO₂, less this stack's. The blank's layer has as many cations as this one. What HSE06 adds to the blank is taken from a blank with eight. No cell was tested for whether bonds still join the silica to the hafnia.", "check_against_measurements": "At this dose the method failed its check. With La, Al and Y, mean shifts from the blank were 0.165 V off, where predicting no shift gives 0.166, though the three came out in the measured order. From the stack with no layer, which wasn't the check's zero, they were 0.05 V off. The measured values were interpolated or scaled from other doses, and the other elements and quantities are unchecked at this one. No measured shift was compared for Ga. No measured shift was compared for Sn.", "limits": "There is no silicon channel, gate metal or fixed charge, and the layer was put at the interface by hand. The potentials have no explicit long-range electrostatics. PET-MAD's energies favour large dipoles more than r²SCAN's do, so it probably exaggerates differences between layers. The slab's free faces can set its gap. The melt's height is fixed by an assumed volume for each oxide, which the added thickness mostly repeats.", "note": "This is one small glass. Its step scatters from glass to glass by 0.6 to 1.2 V, depending on the layer, so only the mean of many is a prediction. A state's shares are as the DFT code divides it among the atoms, and another division would give other shares.", "zero_of_the_shifts": "The blank only adds HfO₂ to HfO₂, which should shift nothing, yet its vacuum step lies 0.21 ± 0.05 V from that of the stack with no layer, for an unknown cause. So the zero of these shifts is unsure by about that much, and those from the blank were mostly more negative than the measured ones.", "threshold_shift_of_all_cells_V": {"mean": 0.028, "standard_error": 0.079, "cells": 119, "mean_from_the_stack_with_no_layer": 0.277}, "r2SCAN": {"vacuum_step_hafnia_less_silica_eV": -1.916, "slab_gap_eV": 3.048, "highest_filled_state_shares": {"O": 0.94, "Si": 0.0, "Hf": 0.04, "Sn": 0.0, "Ga": 0.02}, "lowest_empty_state_shares": {"O": 0.54, "Si": 0.05, "Hf": 0.04, "Sn": 0.37, "Ga": 0.01}, "threshold_shift_V": 0.502, "largest_force_left_eV_per_angstrom": 0.054, "dopants": {"Ga": {"effective_coordination_number": 3.46, "oxygen_bond_angstrom": 1.832, "share_of_its_oxygens_on_Si": 0.29, "share_of_its_oxygens_on_Hf": 0.71}, "Sn": {"effective_coordination_number": 4.45, "oxygen_bond_angstrom": 2.004, "share_of_its_oxygens_on_Si": 0.5, "share_of_its_oxygens_on_Hf": 0.5}}, "Si_O_Si_bridges": 43, "oxygens_on_one_Si": 10, "O_O_bonds": 0}, "structure_from_the_learned_potentials": {"cell_angstrom": [10.5, 10.5, 27.0], "elements": "O O O O O Si Si Si Si O Si Si O O O O O O O O Si Si O O Si Si O O O O Si O O Si Si O O Si O O Si Si Si Si O Si O O O O O O Si Si O O O Si O O O O O Si O O O O O Si O O Hf O Hf Hf Hf Hf O O O O O O O O O O O Hf O O O O O O O O O O O O O O Hf Hf Hf O O O O O Hf Hf Hf O O O O O Hf Hf Hf Hf Hf Hf O Hf O Hf Hf O O O O O Hf Hf O O Hf O O O O Sn Ga O O Sn Ga O O O O", "tags": "01101001111001001110010101100011110000111111101110000111000000000011100122111121112121122122212112121221121221212121121212212222112211112122211211111111111", "positions_angstrom": [[1.5, 6.109, 8.405], [9.366, 4.565, 12.258], [0.084, 8.973, 11.812], [9.453, 1.032, 5.078], [6.852, 8.17, 13.43], [4.208, 8.184, 6.083], [9.647, 2.476, 5.873], [8.167, 5.619, 11.868], [10.251, 7.482, 11.342], [4.126, 9.519, 10.578], [8.203, 4.37, 9.223], [3.072, 6.487, 8.272], [7.533, 4.379, 7.775], [7.868, 1.827, 12.215], [8.498, 3.562, 5.46], [2.8, 2.696, 7.397], [2.221, 1.664, 9.677], [1.192, 3.759, 11.129], [2.689, 8.144, 12.087], [9.347, 2.106, 7.436], [7.524, 4.675, 6.188], [0.507, 4.724, 12.251], [7.769, 8.031, 7.517], [3.265, 2.334, 12.018], [6.704, 9.218, 7.547], [10.458, 6.377, 8.591], [5.145, 7.272, 11.715], [3.265, 4.152, 5.313], [8.193, 6.123, 5.804], [9.105, 8.671, 5.277], [1.877, 2.266, 11.158], [3.701, 4.764, 12.896], [9.222, 0.443, 9.626], [4.432, 3.319, 12.61], [9.963, 10.041, 5.59], [0.976, 9.902, 5.07], [5.645, 8.907, 6.362], [2.952, 1.328, 8.262], [6.133, 0.868, 10.514], [0.792, 1.318, 11.874], [5.928, 6.911, 13.066], [3.849, 7.951, 11.02], [6.825, 2.252, 11.002], [2.69, 5.19, 14.143], [9.715, 4.949, 8.897], [2.338, 2.895, 5.841], [5.125, 2.881, 14.009], [3.516, 6.932, 9.782], [7.638, 5.38, 10.351], [3.351, 7.867, 7.436], [0.69, 3.065, 5.709], [9.98, 10.101, 7.212], [4.397, 5.188, 5.951], [5.164, 10.36, 9.688], [5.994, 9.171, 8.984], [2.23, 6.713, 14.465], [5.934, 4.643, 5.748], [2.359, 10.478, 5.685], [3.961, 5.355, 7.52], [3.424, 9.337, 5.263], [2.252, 0.192, 7.318], [2.692, 1.472, 5.091], [4.458, 0.77, 8.526], [8.807, 7.499, 6.41], [10.143, 7.243, 7.273], [4.354, 6.725, 5.336], [10.182, 7.448, 9.748], [7.798, 2.909, 9.86], [5.658, 3.269, 11.505], [9.003, 0.622, 7.993], [7.481, 0.161, 7.564], [0.747, 6.298, 11.862], [3.905, 5.006, 21.501], [5.055, 3.255, 21.926], [8.309, 8.776, 14.538], [5.136, 3.288, 15.977], [8.101, 8.338, 17.808], [0.591, 10.206, 16.3], [10.305, 3.265, 21.93], [1.531, 10.244, 18.166], [4.235, 8.628, 16.188], [1.437, 3.191, 18.241], [2.613, 3.263, 21.876], [3.367, 4.581, 15.536], [5.376, 5.006, 20.112], [9.748, 1.217, 17.062], [5.021, 6.598, 14.36], [5.374, 8.508, 20.109], [10.302, 10.264, 21.925], [5.482, 10.158, 16.534], [7.86, 10.262, 21.875], [7.902, 8.512, 19.918], [5.376, 1.51, 20.107], [9.576, 2.602, 14.728], [2.61, 10.26, 21.872], [6.863, 8.256, 16.199], [1.565, 6.69, 18.396], [2.654, 1.515, 19.917], [1.669, 1.554, 16.2], [2.652, 8.514, 19.913], [7.054, 2.321, 16.005], [5.052, 10.259, 21.922], [5.05, 6.757, 21.924], [6.334, 5.009, 16.337], [5.356, 6.837, 16.266], [1.24, 10.265, 20.399], [2.982, 1.493, 17.786], [7.903, 5.011, 19.92], [10.301, 6.761, 21.926], [1.234, 8.246, 16.564], [7.858, 6.765, 21.875], [8.78, 7.118, 11.911], [6.494, 3.259, 20.4], [7.99, 1.782, 17.76], [1.244, 3.265, 20.401], [4.068, 10.211, 18.105], [4.491, 1.354, 16.25], [7.905, 1.514, 19.919], [6.962, 10.339, 18.06], [7.862, 3.262, 21.877], [2.497, 4.953, 17.696], [3.903, 8.508, 21.498], [9.153, 8.512, 21.503], [7.758, 5.03, 17.816], [6.49, 6.758, 20.401], [9.156, 5.011, 21.504], [2.609, 6.764, 21.868], [3.908, 1.508, 21.501], [6.676, 6.822, 18.279], [0.178, 3.005, 16.325], [6.491, 10.26, 20.4], [0.125, 8.514, 20.113], [3.936, 3.363, 17.689], [6.705, 3.292, 18.351], [9.024, 10.415, 13.45], [3.901, 6.528, 17.594], [9.157, 1.514, 21.504], [2.817, 8.374, 17.807], [0.126, 1.517, 20.113], [2.654, 5.008, 19.915], [1.239, 6.762, 20.397], [9.228, 9.304, 16.466], [0.829, 5.021, 16.404], [0.124, 5.013, 20.111], [1.263, 4.44, 13.679], [7.96, 1.568, 14.255], [0.118, 6.753, 16.181], [6.896, 5.596, 12.853], [6.945, 10.492, 15.009], [9.715, 0.258, 11.56], [1.926, 8.33, 13.667], [9.139, 6.621, 17.456], [9.121, 3.604, 17.521], [1.288, 9.762, 14.486], [9.61, 7.292, 14.743]]}, "structure_after_r2SCAN": {"cell_angstrom": [10.5, 10.5, 27.0], "elements": "O O O O O Si Si Si Si O Si Si O O O O O O O O Si Si O O Si Si O O O O Si O O Si Si O O Si O O Si Si Si Si O Si O O O O O O Si Si O O O Si O O O O O Si O O O O O Si O O Hf O Hf Hf Hf Hf O O O O O O O O O O O Hf O O O O O O O O O O O O O O Hf Hf Hf O O O O O Hf Hf Hf O O O O O Hf Hf Hf Hf Hf Hf O Hf O Hf Hf O O O O O Hf Hf O O Hf O O O O Sn Ga O O Sn Ga O O O O", "tags": "01101001111001001110010101100011110000111111101110000111000000000011100122111121112121122122212112121221121221212121121212212222112211112122211211111111111", "positions_angstrom": [[1.5, 6.109, 8.405], [9.401, 4.568, 12.18], [0.159, 8.974, 11.74], [9.453, 1.032, 5.078], [6.833, 8.184, 13.291], [4.208, 8.184, 6.083], [9.647, 2.476, 5.873], [8.207, 5.634, 11.824], [10.28, 7.483, 11.3], [4.136, 9.517, 10.569], [8.229, 4.372, 9.203], [3.072, 6.487, 8.272], [7.533, 4.379, 7.775], [7.856, 1.838, 12.151], [8.498, 3.562, 5.46], [2.8, 2.696, 7.397], [2.191, 1.622, 9.659], [1.212, 3.768, 11.026], [2.78, 8.095, 12.086], [9.347, 2.106, 7.436], [7.524, 4.675, 6.188], [0.536, 4.723, 12.156], [7.769, 8.031, 7.517], [3.27, 2.338, 11.954], [6.704, 9.218, 7.547], [10.459, 6.362, 8.571], [5.216, 7.222, 11.567], [3.265, 4.152, 5.313], [8.193, 6.123, 5.804], [9.105, 8.671, 5.277], [1.878, 2.273, 11.114], [3.714, 4.782, 12.773], [9.229, 0.441, 9.619], [4.441, 3.333, 12.502], [9.963, 10.041, 5.59], [0.976, 9.902, 5.07], [5.645, 8.907, 6.362], [2.952, 1.328, 8.262], [6.151, 0.86, 10.482], [0.784, 1.366, 11.872], [5.946, 6.896, 12.949], [3.892, 7.938, 10.973], [6.826, 2.257, 10.938], [2.706, 5.188, 14.021], [9.742, 4.921, 8.866], [2.338, 2.895, 5.841], [5.131, 2.895, 13.898], [3.506, 6.92, 9.768], [7.675, 5.41, 10.31], [3.351, 7.867, 7.436], [0.69, 3.065, 5.709], [9.98, 10.101, 7.212], [4.397, 5.188, 5.951], [5.169, 10.357, 9.674], [5.995, 9.161, 8.98], [2.226, 6.69, 14.389], [5.934, 4.643, 5.748], [2.359, 10.478, 5.685], [3.961, 5.355, 7.52], [3.424, 9.337, 5.263], [2.252, 0.192, 7.318], [2.692, 1.472, 5.091], [4.458, 0.77, 8.526], [8.807, 7.499, 6.41], [10.143, 7.243, 7.273], [4.354, 6.725, 5.336], [10.139, 7.428, 9.719], [7.827, 2.916, 9.83], [5.653, 3.288, 11.394], [9.003, 0.622, 7.993], [7.481, 0.161, 7.564], [0.786, 6.299, 11.794], [3.845, 4.993, 21.302], [4.995, 3.242, 21.726], [8.298, 8.75, 14.396], [5.127, 3.289, 15.865], [8.058, 8.319, 17.629], [0.547, 10.221, 16.108], [10.244, 3.251, 21.73], [1.468, 10.244, 17.976], [4.208, 8.611, 16.013], [1.389, 3.179, 18.051], [2.552, 3.249, 21.677], [3.378, 4.579, 15.414], [5.315, 4.993, 19.913], [9.688, 1.213, 16.816], [5.004, 6.603, 14.217], [5.314, 8.494, 19.91], [10.241, 10.25, 21.725], [5.442, 10.152, 16.348], [7.799, 10.249, 21.676], [7.841, 8.498, 19.719], [5.316, 1.496, 19.908], [9.522, 2.653, 14.55], [2.55, 10.246, 21.673], [6.841, 8.228, 16.018], [1.49, 6.681, 18.187], [2.594, 1.501, 19.718], [1.632, 1.56, 16.014], [2.592, 8.5, 19.713], [7.035, 2.307, 15.847], [4.992, 10.245, 21.723], [4.989, 6.743, 21.725], [6.323, 5.007, 16.154], [5.324, 6.824, 16.123], [1.18, 10.251, 20.2], [2.935, 1.495, 17.597], [7.843, 4.997, 19.721], [10.24, 6.747, 21.726], [1.214, 8.263, 16.373], [7.798, 6.752, 21.676], [8.823, 7.133, 11.912], [6.433, 3.245, 20.201], [7.959, 1.771, 17.583], [1.183, 3.252, 20.202], [4.01, 10.196, 17.917], [4.465, 1.357, 16.098], [7.844, 1.5, 19.72], [6.907, 10.324, 17.879], [7.802, 3.249, 21.678], [2.461, 4.946, 17.519], [3.842, 8.494, 21.299], [9.093, 8.498, 21.304], [7.735, 5.015, 17.629], [6.429, 6.745, 20.201], [9.096, 4.997, 21.305], [2.548, 6.75, 21.669], [3.848, 1.495, 21.301], [6.621, 6.803, 18.086], [0.144, 3.014, 16.129], [6.431, 10.246, 20.2], [0.064, 8.5, 19.914], [3.894, 3.353, 17.555], [6.646, 3.279, 18.144], [9.048, 10.412, 13.379], [3.855, 6.529, 17.448], [9.096, 1.5, 21.305], [2.787, 8.374, 17.618], [0.066, 1.504, 19.914], [2.594, 4.995, 19.716], [1.178, 6.749, 20.198], [9.196, 9.29, 16.321], [0.795, 5.009, 16.232], [0.064, 4.999, 19.912], [1.292, 4.413, 13.576], [7.936, 1.558, 14.138], [0.111, 6.748, 16.054], [6.94, 5.59, 12.811], [6.914, 10.477, 14.855], [9.769, 0.242, 11.513], [1.948, 8.314, 13.614], [9.102, 6.608, 17.3], [9.087, 3.582, 17.355], [1.288, 9.788, 14.32], [9.61, 7.28, 14.61]]}, "run_times": ["melt and quench of 2 cells with the learned potential PET-MAD, 64 runs (155 atoms): 1,915 to 4,981 s each on 4 vCPUs (AMD EPYC, Intel Xeon).", "r²SCAN relaxation, 128 runs (155 atoms): 108 to 999 s each on 16 vCPUs (AMD EPYC, Intel Xeon).", "HSE06 single point, 4 runs (155 atoms): 549 to 798 s each on 16 vCPUs (AMD EPYC, Intel Xeon)."]}